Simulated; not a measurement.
{"formula": "Rb2PdF6", "space_group": "Fm-3m", "property": "quasiparticle band gap", "method": {"name": "G₀W₀ from r²SCAN, without phonons or spin–orbit coupling, but for the values that name the coupling", "program": "dft", "known_error": "In our tests on nine compounds of Fe, Co, Ni, Ru or Pt without moments, whose gaps are under 3 eV, G₀W₀ from r²SCAN missed the measured gap by 0.25 eV on average, and was usually too wide."}, "notes": ["For the gap with spin–orbit coupling, each band edge is moved as the coupling moves it in r²SCAN.", "Excitons absorb light below this gap: in our calculations on halides by 0.1 eV in a network with a narrow gap, as in PbI₂, and by 0.5 to 2.3 eV where the gap is wide or the complexes are separate, as in NaCl, LiF and Cs₂TiBr₆.", "The DFT code gives the quasiparticle levels, and our own scripts extrapolate them in plane waves and k-points and interpolate them onto a denser mesh of k-points."], "caution": "Some of these results are doubtful; see the notes after them.", "values": {"band_gap_eV": 6.64, "gap_type": "direct, or nearly so", "valence_top_at": "X", "conduction_bottom_at": "X", "least_direct_gap_eV": 6.64, "numerical_error_eV": 0.07, "quasiparticle_weight_at_valence_top": 0.78, "quasiparticle_weight_at_conduction_bottom": 0.8, "gap_between_the_same_states_in_r²SCAN_eV": 2.82, "gap_between_the_same_states_with_bare_exchange_eV": 14.6, "band_gap_with_spin_orbit_eV": 6.56, "least_direct_gap_with_spin_orbit_eV": 6.56}, "structure": {"cell": {"a": 8.538}, "sites": [["Rb", "8c", 0.25, 0.25, 0.25], ["Pd", "4a", 0, 0, 0], ["F", "24e", 0.2246, 0, 0]], "relaxed_in": "r²SCAN", "starting_structure": "a calculated one from the Materials Project"}, "ground_state": {"method": "r²SCAN", "program": "dft", "energy_above_hull_meV_per_atom": 0, "band_gap_eV": 2.82, "magnetic_order": "none"}, "notes_on_the_results": {"notes": ["Other k-points, in another valley or along a flat band, lie so near an edge in energy that whether the gap is direct is too close to tell. Taken at face value, the valence band is about as high at W as at X.", "On 64 k-points, with the screening and the empty bands cut off at 100 eV, G₀W₀'s gap is an unconverged 6.46 eV. Extrapolating the mesh, from 16 and 64 points, changes that by 0.00 eV. Extrapolating the basis, by runs with harder PAW files and cutoffs of up to 260 eV on a coarser mesh, and by a remainder that is fitted to higher cutoffs in small cells, changes it by +0.18 eV. The numerical error is about ±0.07 eV, mostly from the basis.", "G₀W₀ more than doubles r²SCAN's gap, so it depends more than usual on that start. In our tests on 14 such crystals, a start from HSE06 gave 0.1 to 1.3 eV more, with a median of 0.45."]}, "run_times": {"this_property": ["G₀W₀@r²SCAN quasiparticle energies with their ground state, 6 runs (9 atoms): from 5 s (4 k-points, 392 bands, 100 eV screening cutoff) to 23 s (4 k-points, 1,520 bands, 260 eV screening cutoff) on 4 vCPUs (Intel Xeon), summing to 75 s.", "r²SCAN single point with band energies (9 atoms, 4×4×4 k-mesh, bands at 4 k-points): 4 s on 4 vCPUs (Intel Xeon).", "r²SCAN+SOC single point with band energies (9 atoms, 4×4×4 k-mesh, with a search for the band edges over many further k-points): 6 s on 16 vCPUs (Intel Xeon).", "Together these used 6.9 vCPU-minutes."]}}